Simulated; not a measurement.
{"formula": "Rb2PtH6", "space_group": "Fm-3m", "property": "spin–orbit splittings at the band edges", "method": {"name": "r²SCAN with spin–orbit coupling", "program": "dft", "known_error": "In our tests on 11 semiconductors with no atom heavier than tellurium, r²SCAN's split-off energies were typically 5% under the measured ones (in Carrier and Wei, arXiv:cond-mat/0403409), while its gaps are usually too narrow, and its spin splittings have had only one test against measurement (Sakano et al., arXiv:1205.3005)."}, "notes": ["The bands, and so the gap, were made self-consistent with spin–orbit coupling, with no atom moved.", "The crystal has an inversion, which with time reversal keeps every level twofold, so no band's spins are split.", "The remaining notes are on the crystal's structure and ground state.", "The gap in r²SCAN is typically 20 to 30% too narrow, by our tests.", "With spin–orbit coupling a gap in r²SCAN is usually too narrow, so it needn't be nearer the real one than the gap without."], "values": {"r²SCAN_gap_without_the_coupling_eV": 4.41, "r²SCAN_gap_with_the_coupling_eV": 4.27, "valence_top_at": "X", "conduction_bottom_at": "X", "valence_spin_splitting_meV": 0, "valence_spin_splitting_coefficient_α_eV_Å": 0, "conduction_spin_splitting_meV": 0, "conduction_spin_splitting_coefficient_α_eV_Å": 0}, "structure": {"cell": {"a": 8.505}, "sites": [["Rb", "8c", 0.25, 0.25, 0.25], ["Pt", "4a", 0, 0, 0], ["H", "24e", 0.193, 0, 0]], "relaxed_in": "r²SCAN", "starting_structure": "a calculated one from the Materials Project"}, "ground_state": {"method": "r²SCAN", "program": "dft", "energy_above_hull_meV_per_atom": 0, "magnetic_order": "none"}, "notes_on_the_results": {"notes": ["Without the coupling, neither edge is a threefold level that lies clear of the other bands, so no split-off energy is given."]}, "run_times": {"this_property": ["r²SCAN+SOC single point with band energies (9 atoms, 4×4×4 k-mesh, with a search for the band edges over many further k-points): 5 s on 16 vCPUs (AMD EPYC)."]}}